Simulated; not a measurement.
{"formula": "Mn6Ge2N", "space_group": "P-4m2", "property": "magnetic moments under pressure", "method": {"name": "r²SCAN, from cells of slightly less and more volume with the shape and atoms relaxed, at 0 K", "program": "dft", "known_error": "In our tests of r²SCAN on three strongly magnetic metals, the net moment's fall with pressure was within 12% of the measured one in two of them, but three times too small in YFe₂, and in 29 crystals whose d ln m/d ln V was 1 or more, another meta-GGA found no magnetic order in half, and typically differed by a factor of two in the rest."}, "notes": ["The remaining notes are on the crystal's structure and ground state.", "A non-collinear magnetic order, of which none was calculated, may be lower.", "r²SCAN can give a metal moments that are too large, or that the real one lacks, and can choose the wrong order.", "r²SCAN's large moments on Mn made several metals' volumes over 5% too large in our tests."], "values": {"log_moment_slope_with_log_volume": null, "hydrostatic_bulk_modulus_GPa": null}, "structure": {"cell": {"a": 3.946, "c": 7.921}, "sites": [["Mn", "2e", 0, 0, 0.2565], ["Mn", "2g", 0, 0.5, 0.0154], ["Mn", "2g", 0, 0.5, 0.4899], ["Ge", "2f", 0.5, 0.5, 0.2658], ["N", "1a", 0, 0, 0]], "relaxed_in": "r²SCAN", "starting_structure": "a calculated one, made by putting other elements into a structure from the Materials Project or the Crystallography Open Database and relaxing it with the learned potential PET-OMat"}, "ground_state": {"method": "r²SCAN", "program": "dft", "energy_above_hull_meV_per_atom": 20, "magnetic_order": "antiferromagnetic"}, "notes_on_the_results": {"notes": ["Under pressure the stress doesn't follow the strain smoothly, as happens near a transition, so the numbers that follow may be far off, and don't count as results. With 2% less and more volume (steps of 0.02 in ln V), and the shape and atoms relaxed, in the same magnetic order, the pressure changes by +1.45 and −0.77 GPa, which is a bulk modulus of 55.7 GPa. Each 1% of volume changes a by 0.32% and c by 0.35%. The integral of the spin density's size, which is 2.61 μB per atom, changes by −1.95% when squeezed and by +2.70% when stretched, so d ln m/d ln V is 1.16.", "The remaining notes are on the crystal's structure and ground state.", "The crystal's relaxation began in space group P4/mmm with 9 atoms in the primitive cell, and didn't keep that symmetry."]}, "run_times": {"this_property": ["r²SCAN relaxation in a fixed cell, 7 runs (18 atoms, 392 k-points, spin-polarised): from 68 s (4 steps) to 2.5 min (11 steps) on 16 vCPUs (AMD EPYC), summing to 10 min."]}}